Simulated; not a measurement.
{"series": "Ions by the loss of H from M(O)H3, in the gas", "what_changes": "the central atom, M", "about": "These values are gathered from the members' own records, and the series may have further members that aren't given here. A pair of members is compared in the methods that have both. The methods disagree on it if two put it in opposite orders, each by more than any stated margin, and it's otherwise too close to tell if one is within that margin. Signs are counted likewise. A percentage is null where the mean size is within the margin. Agreement between methods doesn't show that they're right.", "quantities": [{"quantity": "the threshold at 0 K of dissociative attachment, with the electron on what is lost, in eV", "methods_and_checks": ["A threshold is the least energy that an electron has to bring for the parts at rest, with no barrier or resonance calculated, and a negative one means that the step gives out energy. Single points in PySCF, in a triple-zeta basis with diffuse functions (quadruple zeta for CCSD(T)), on ωB97X-D3(BJ) structures, with a shared spin–orbit shift and, unless the value is vertical, zero-point energy. A member may never have been made. Each ion has the lowest form that any start reached. Other isomers weren't searched for, and may lie lower. Thresholds of attachment aren't checked against measurements."], "members": [{"member": "e⁻ + V(O)H3 → V(O)H2 + H⁻", "ωB97M-V": 1.26, "PBE0-D3(BJ)": 1.37, "r²SCAN-D4": 1.58, "B2GP-PLYP-D3(BJ)": 1.82, "CCSD(T)": 1.55}, {"member": "e⁻ + Nb(O)H3 → Nb(O)H2 + H⁻", "ωB97M-V": 2.13, "PBE0-D3(BJ)": 2.21, "r²SCAN-D4": 2.2, "B2GP-PLYP-D3(BJ)": 2.37, "CCSD(T)": 2.23}], "agreement": {"margin": 0.05, "all methods": {"on_each_member's_sign": {"agree": 2, "disagree": 0}, "on_each_pair's_order": {"agree": 1, "disagree": 0}}, "PBE0-D3(BJ) against ωB97M-V": {"on_each_member's_sign": {"agree": 2, "disagree": 0}, "on_each_pair's_order": {"agree": 1, "disagree": 0}, "mean_difference": 0.095, "mean_absolute_difference_as_percent_of_the_mean_size": 5.6, "mean_absolute_difference_in_changes_between_members_as_percent_of_their_mean_size": 3.4}, "r²SCAN-D4 against ωB97M-V": {"on_each_member's_sign": {"agree": 2, "disagree": 0}, "on_each_pair's_order": {"agree": 1, "disagree": 0}, "mean_difference": 0.195, "mean_absolute_difference_as_percent_of_the_mean_size": 11.5, "mean_absolute_difference_in_changes_between_members_as_percent_of_their_mean_size": 28.7}, "B2GP-PLYP-D3(BJ) against ωB97M-V": {"on_each_member's_sign": {"agree": 2, "disagree": 0}, "on_each_pair's_order": {"agree": 1, "disagree": 0}, "mean_difference": 0.4, "mean_absolute_difference_as_percent_of_the_mean_size": 23.6, "mean_absolute_difference_in_changes_between_members_as_percent_of_their_mean_size": 36.8}, "CCSD(T) against ωB97M-V": {"on_each_member's_sign": {"agree": 2, "disagree": 0}, "on_each_pair's_order": {"agree": 1, "disagree": 0}, "mean_difference": 0.195, "mean_absolute_difference_as_percent_of_the_mean_size": 11.5, "mean_absolute_difference_in_changes_between_members_as_percent_of_their_mean_size": 21.8}}}, {"quantity": "the threshold at 0 K of dissociative ionisation, in eV", "methods_and_checks": ["A threshold is the least energy that an electron has to bring for the parts at rest, with no barrier or resonance calculated, and a negative one means that the step gives out energy. Single points in PySCF, in a triple-zeta basis with diffuse functions (quadruple zeta for CCSD(T)), on ωB97X-D3(BJ) structures, with a shared spin–orbit shift and, unless the value is vertical, zero-point energy. A member may never have been made. Each ion has the lowest form that any start reached. Other isomers weren't searched for, and may lie lower. The check that follows covers only the members that are marked as within it. On 16 measured thresholds of dissociative ionisation (of halomethanes, three hydrides and three carbonyls), ωB97M-V is off by a mean of 0.25 eV (2.1%), which passes the limit of 3% that was set beforehand, as do its trends."], "members": [{"member": "e⁻ + V(O)H3 → V(O)H2⁺ (rearranged) + H + 2 e⁻", "note": "V(O)H2⁺ has 1 new H–H contact at a bonding distance (0.77 Å). So this value isn't comparable with an intact ion's. ωB97M-V is 0.35 eV from CCSD(T) for this value, so the main value is unsure. CCSD(T) is unsure, since its triples move it by 0.64 eV for this value.", "ωB97M-V": 9.37, "PBE0-D3(BJ)": 9.29, "r²SCAN-D4": 9.94, "B2GP-PLYP-D3(BJ)": 9.68, "CCSD(T)": 9.72}, {"member": "e⁻ + Nb(O)H3 → Nb(O)H2⁺ (rearranged) + H + 2 e⁻", "note": "Nb(O)H2⁺ has 1 new H–H contact at a bonding distance (0.78 Å). So this value isn't comparable with an intact ion's. The singlet of Nb(O)H2⁺ lies too close to its triplet to be sure of its spin.", "ωB97M-V": 10.74, "PBE0-D3(BJ)": 10.65, "r²SCAN-D4": 10.89, "B2GP-PLYP-D3(BJ)": 10.69, "CCSD(T)": 10.85}], "agreement": {"margin": 0.05, "all methods": {"on_each_member's_sign": {"agree": 2, "disagree": 0}, "on_each_pair's_order": {"agree": 1, "disagree": 0}}, "PBE0-D3(BJ) against ωB97M-V": {"on_each_member's_sign": {"agree": 2, "disagree": 0}, "on_each_pair's_order": {"agree": 1, "disagree": 0}, "mean_difference": -0.085, "mean_absolute_difference_as_percent_of_the_mean_size": 0.8, "mean_absolute_difference_in_changes_between_members_as_percent_of_their_mean_size": 0.7}, "r²SCAN-D4 against ωB97M-V": {"on_each_member's_sign": {"agree": 2, "disagree": 0}, "on_each_pair's_order": {"agree": 1, "disagree": 0}, "mean_difference": 0.36, "mean_absolute_difference_as_percent_of_the_mean_size": 3.6, "mean_absolute_difference_in_changes_between_members_as_percent_of_their_mean_size": 30.7}, "B2GP-PLYP-D3(BJ) against ωB97M-V": {"on_each_member's_sign": {"agree": 2, "disagree": 0}, "on_each_pair's_order": {"agree": 1, "disagree": 0}, "mean_difference": 0.13, "mean_absolute_difference_as_percent_of_the_mean_size": 1.8, "mean_absolute_difference_in_changes_between_members_as_percent_of_their_mean_size": 26.3}, "CCSD(T) against ωB97M-V": {"on_each_member's_sign": {"agree": 2, "disagree": 0}, "on_each_pair's_order": {"agree": 1, "disagree": 0}, "mean_difference": 0.23, "mean_absolute_difference_as_percent_of_the_mean_size": 2.3, "mean_absolute_difference_in_changes_between_members_as_percent_of_their_mean_size": 17.5}}}, {"quantity": "the threshold at 0 K of dissociative attachment, with the electron on what remains, in eV", "methods_and_checks": ["A threshold is the least energy that an electron has to bring for the parts at rest, with no barrier or resonance calculated, and a negative one means that the step gives out energy. Single points in PySCF, in a triple-zeta basis with diffuse functions (quadruple zeta for CCSD(T)), on ωB97X-D3(BJ) structures, with a shared spin–orbit shift and, unless the value is vertical, zero-point energy. A member may never have been made. Each ion has the lowest form that any start reached. Other isomers weren't searched for, and may lie lower. Thresholds of attachment aren't checked against measurements."], "members": [{"member": "e⁻ + V(O)H3 → V(O)H2⁻ + H", "note": "ωB97M-V is 0.42 eV from CCSD(T) for this value, so the main value is unsure. CCSD(T) is unsure, since its triples move it by 0.62 eV for this value.", "ωB97M-V": -0.03, "PBE0-D3(BJ)": -0.05, "r²SCAN-D4": 0.47, "B2GP-PLYP-D3(BJ)": 0.6, "CCSD(T)": 0.39}, {"member": "e⁻ + Nb(O)H3 → Nb(O)H2⁻ + H", "ωB97M-V": 1.37, "PBE0-D3(BJ)": 1.29, "r²SCAN-D4": 1.43, "B2GP-PLYP-D3(BJ)": 1.5, "CCSD(T)": 1.47}], "agreement": {"margin": 0.05, "all methods": {"on_each_member's_sign": {"agree": 1, "disagree": 0, "too_close_to_tell": 1}, "on_each_pair's_order": {"agree": 1, "disagree": 0}}, "PBE0-D3(BJ) against ωB97M-V": {"on_each_member's_sign": {"agree": 1, "disagree": 0, "too_close_to_tell": 1}, "on_each_pair's_order": {"agree": 1, "disagree": 0}, "mean_difference": -0.05, "mean_absolute_difference_as_percent_of_the_mean_size": 7.1, "mean_absolute_difference_in_changes_between_members_as_percent_of_their_mean_size": 4.3}, "r²SCAN-D4 against ωB97M-V": {"on_each_member's_sign": {"agree": 1, "disagree": 0, "too_close_to_tell": 1}, "on_each_pair's_order": {"agree": 1, "disagree": 0}, "mean_difference": 0.28, "mean_absolute_difference_as_percent_of_the_mean_size": 40.0, "mean_absolute_difference_in_changes_between_members_as_percent_of_their_mean_size": 31.4}, "B2GP-PLYP-D3(BJ) against ωB97M-V": {"on_each_member's_sign": {"agree": 1, "disagree": 0, "too_close_to_tell": 1}, "on_each_pair's_order": {"agree": 1, "disagree": 0}, "mean_difference": 0.38, "mean_absolute_difference_as_percent_of_the_mean_size": 54.3, "mean_absolute_difference_in_changes_between_members_as_percent_of_their_mean_size": 35.7}, "CCSD(T) against ωB97M-V": {"on_each_member's_sign": {"agree": 1, "disagree": 0, "too_close_to_tell": 1}, "on_each_pair's_order": {"agree": 1, "disagree": 0}, "mean_difference": 0.26, "mean_absolute_difference_as_percent_of_the_mean_size": 37.1, "mean_absolute_difference_in_changes_between_members_as_percent_of_their_mean_size": 22.9}}}]}